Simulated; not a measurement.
{"formula": "C16H39NaO6Si3", "space_group": "R3", "property": "electric field gradients and quadrupole couplings", "method": {"name": "r²SCAN+rVV10", "program": "dft", "known_error": "In our tests on 74 crystals, 83 quadrupole couplings of various elements lay typically 10% from the measured ones, and within 25% four times in five, though small ones can be far off."}, "notes": ["The gradients are for atoms at rest. Vzz is the tensor's principal value of largest size. A coupling is the size of eQVzz/h, for the isotope's tabulated quadrupole moment Q (Stone, IAEA, INDC(NDS)-0833, 2021). A site's number counts its element's sites in the structure's order.", "Our tests had no ²H. Where water or a CH₃, NH₃ or NH₄ group turns, a measured coupling is an average, and can be far smaller.", "The remaining notes are on the crystal's structure and ground state.", "In a crystal of molecules, the gap in r²SCAN+rVV10 was typically 35 to 45% narrower than by G₀W₀ in our tests."], "caution": "Some of these results are doubtful; see the notes after them.", "values": {"sites": {"Na": {"Vzz_1e21_V_per_m2": 0.118, "asymmetry": 0.0, "Vzz_axis": "along c", "isotope": "23Na", "quadrupole_coupling_size_MHz": 0.297, "highest_NQR_line_MHz": 0.148}, "H1": {"Vzz_1e21_V_per_m2": 2.69, "asymmetry": 0.07, "isotope": "2H", "quadrupole_coupling_size_MHz": 0.186, "highest_NQR_line_MHz": 0.142}, "H2": {"Vzz_1e21_V_per_m2": 2.86, "asymmetry": 0.04, "isotope": "2H", "quadrupole_coupling_size_MHz": 0.198, "highest_NQR_line_MHz": 0.15}, "H3": {"Vzz_1e21_V_per_m2": 2.65, "asymmetry": 0.1, "isotope": "2H", "quadrupole_coupling_size_MHz": 0.183, "highest_NQR_line_MHz": 0.142}, "H4": {"Vzz_1e21_V_per_m2": 2.63, "asymmetry": 0.07, "isotope": "2H", "quadrupole_coupling_size_MHz": 0.181, "highest_NQR_line_MHz": 0.139}, "H5": {"Vzz_1e21_V_per_m2": 2.6, "asymmetry": 0.07, "isotope": "2H", "quadrupole_coupling_size_MHz": 0.18, "highest_NQR_line_MHz": 0.138}, "H6": {"Vzz_1e21_V_per_m2": 2.65, "asymmetry": 0.07, "isotope": "2H", "quadrupole_coupling_size_MHz": 0.183, "highest_NQR_line_MHz": 0.141}, "H7": {"Vzz_1e21_V_per_m2": 2.87, "asymmetry": 0.03, "isotope": "2H", "quadrupole_coupling_size_MHz": 0.198, "highest_NQR_line_MHz": 0.15}, "H8": {"Vzz_1e21_V_per_m2": 2.86, "asymmetry": 0.03, "isotope": "2H", "quadrupole_coupling_size_MHz": 0.198, "highest_NQR_line_MHz": 0.15}, "H9": {"Vzz_1e21_V_per_m2": 2.63, "asymmetry": 0.09, "isotope": "2H", "quadrupole_coupling_size_MHz": 0.182, "highest_NQR_line_MHz": 0.141}, "H10": {"Vzz_1e21_V_per_m2": 2.91, "asymmetry": 0.03, "isotope": "2H", "quadrupole_coupling_size_MHz": 0.201, "highest_NQR_line_MHz": 0.153}, "H11": {"Vzz_1e21_V_per_m2": 2.85, "asymmetry": 0.05, "isotope": "2H", "quadrupole_coupling_size_MHz": 0.197, "highest_NQR_line_MHz": 0.15}, "H12": {"Vzz_1e21_V_per_m2": 2.87, "asymmetry": 0.04, "isotope": "2H", "quadrupole_coupling_size_MHz": 0.199, "highest_NQR_line_MHz": 0.151}, "H13": {"Vzz_1e21_V_per_m2": 2.68, "asymmetry": 0.09, "isotope": "2H", "quadrupole_coupling_size_MHz": 0.185, "highest_NQR_line_MHz": 0.143}, "Si": {"Vzz_1e21_V_per_m2": 5.51, "asymmetry": 0.74}, "C1": {"Vzz_1e21_V_per_m2": -1.11, "asymmetry": 0.0}, "C2": {"Vzz_1e21_V_per_m2": -1.41, "asymmetry": 0.21}, "C3": {"Vzz_1e21_V_per_m2": -1.27, "asymmetry": 0.08}, "C4": {"Vzz_1e21_V_per_m2": 3.45, "asymmetry": 0.15}, "C5": {"Vzz_1e21_V_per_m2": 3.86, "asymmetry": 0.07}, "C6": {"Vzz_1e21_V_per_m2": 4.06, "asymmetry": 0.14}, "O1": {"Vzz_1e21_V_per_m2": 16.2, "asymmetry": 0.42, "isotope": "17O", "quadrupole_coupling_size_MHz": 10.0, "highest_NQR_line_MHz": 2.92}, "O2": {"Vzz_1e21_V_per_m2": -18.9, "asymmetry": 0.87, "isotope": "17O", "quadrupole_coupling_size_MHz": 11.7, "highest_NQR_line_MHz": 3.16}}}, "structure": {"cell": {"a": 14.822, "c": 8.862}, "sites": [["Na", "3a", 0, 0, -0.003], ["H", "9b", 0.0001, 0.7584, 0.9989], ["H", "9b", -0.0424, 0.7323, 0.6072], ["H", "9b", 0.0412, 0.2308, 0.327], ["H", "9b", 0.0182, 0.4942, 0.7858], ["H", "9b", 0.0343, 0.2389, -0.0016], ["H", "9b", 0.0255, 0.5655, 0.5331], ["H", "9b", 0.0436, 0.4328, 0.3895], ["H", "9b", 0.0856, 0.7916, 0.5351], ["H", "9b", 0.1031, 0.009, 0.3481], ["H", "9b", 0.1145, 0.4299, 0.2331], ["H", "9b", 0.1602, 0.4295, 0.4174], ["H", "9b", 0.1533, 0.6748, 0.1112], ["H", "9b", 0.1929, 0.4551, 0.8889], ["Si", "9b", 0.0582, 0.9222, 0.677], ["C", "3a", 0, 0, 0.635], ["C", "9b", 0.0056, 0.2107, 0.68], ["C", "9b", 0.0194, 0.8034, 0.5552], ["C", "9b", 0.0632, 0.8246, 0.9393], ["C", "9b", 0.0907, 0.5265, 0.7206], ["C", "9b", 0.1516, -0.004, 0.2684], ["O", "9b", 0.0208, 0.8758, 0.8558], ["O", "9b", 0.0697, 0.1556, 0.152]], "relaxed_in": "r²SCAN+rVV10", "starting_structure": "a measured one from the Crystallography Open Database"}, "ground_state": {"method": "r²SCAN+rVV10", "program": "dft", "energy_above_hull_meV_per_atom": 253, "magnetic_order": "none"}, "notes_on_the_results": {"notes": ["Where the asymmetry is near 1, Vzz's sign and axis say little.", "The remaining notes are on the crystal's structure and ground state.", "Its volume ends 9% smaller than in the measured structure from which it began. The calculation leaves out thermal and zero-point expansion."]}, "run_times": {"this_property": ["r²SCAN+rVV10 single point with electric field gradients (65 atoms, 80 k-points): 18 s on 16 vCPUs (AMD EPYC)."]}}